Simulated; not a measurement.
{"formula": "Sc4AuC2", "space_group": "Cmcm", "property": "magnetic ground state among collinear orders", "method": {"name": "r²SCAN", "program": "dft", "known_error": "On metals with no moment on V to Ni or in an f shell in our tests, it told rightly whether a magnet has a net moment or is an antiferromagnet in 4 of 7, gave moments to 7 of 18 that have no magnetic order, and made weak magnets' moments several times too large. Its competing phases and elements may have used any of our builds. Put on one zero, their energies agreed within 0.13 meV per atom in nine of ten, but about one magnetic run in fifty ended in another state."}, "notes": ["The moments are spins alone, and a site's is that within a sphere whose radius is about 0.4 of its atom's shortest bond.", "A label such as Sc1 counts that element's sites, in the structure's order.", "The values with spin–orbit coupling rest on a further run, with no atom moved and the spins started along c. All the others leave it out.", "r²SCAN can give a metal moments that are too large, or that the real one lacks, and can choose the wrong order."], "caution": "Some of these results are doubtful; see the notes after them.", "structure": {"cell": {"a": 3.419, "b": 11.3, "c": 12.037}, "sites": [["Sc", "4a", 0, 0, 0], ["Sc", "4c", 0, 0.4236, 0.25], ["Sc", "8f", 0, 0.2613, 0.6012], ["Au", "4c", 0, 0.1136, 0.25], ["C", "8f", 0, 0.3652, 0.0618]], "relaxed_in": "r²SCAN", "starting_structure": "a calculated one from the Alexandria database"}, "values": {"magnetic_order": "antiferromagnetic", "kind_of_order_is_decided_in_this_method": true, "net_moment_μB_per_formula_unit": 0.0, "site_moments_μB": {"Sc1": [0.1, -0.1], "Sc2": [0.18, -0.18], "Au": [0.03, -0.03]}, "with_spin_orbit": {"sizes_of_spin_moments_μB": {"Sc": {"from": 0.01, "to": 0.17}}}, "without_it_on_the_same_k_points": {"sizes_of_spin_moments_μB": {"Sc": {"from": 0.02, "to": 0.17}}}, "list_of_orders": [{"order": "the ground state's order (spins opposed in all of the Sc2–Sc2 pairs at 5.89 Å, none at 6.26 Å and none at 6.86 Å)", "energy_meV_per_magnetic_atom": -11.0}, {"order": "spins opposed in all of the Sc2–Sc2 pairs at 5.89 Å, half at 6.26 Å and none at 6.86 Å", "energy_meV_per_magnetic_atom": -6.8}, {"order": "spins opposed in all of the Sc2–Sc2 pairs at 5.89 Å, all at 6.26 Å and none at 6.86 Å", "energy_meV_per_magnetic_atom": -2.3}, {"order": "spins opposed in none of the Sc2–Sc2 pairs at 5.89 Å and all at 6.86 Å (0.2 μB on only half of the Sc)", "energy_meV_per_magnetic_atom": -0.4}, {"order": "parallel spins", "energy_meV_per_magnetic_atom": 0}]}, "ground_state": {"method": "r²SCAN", "program": "dft", "energy_above_hull_meV_per_atom": 72}, "notes_on_the_results": {"notes": ["By their coarse meshes of k-points, the list's energies can be several meV off.", "Spins are parallel out to 3.57 Å, and opposed in all of the Sc1–Sc2 pairs at 5.65 Å and in all of the Sc1–Sc1 pairs at 5.90 Å. The spins form alternating (102) layers, 1.5 Å apart.", "This is the lowest state found from 12 collinear starts. The list's distances and energies, per magnetic atom, are from rougher runs with fewer k-points, on the structure relaxed from parallel spins. With the two compared states relaxed and with the full k-points, this state lies 9.1 meV per magnetic atom below parallel spins. The list leaves out the state without moments, which lies at +50. The atoms that count as magnetic here are half of the Sc."]}}